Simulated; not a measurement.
{"formula": "CsCa2Br5", "space_group": "Immm", "property": "electric field gradients and quadrupole couplings", "method": {"name": "r²SCAN+rVV10", "program": "dft", "known_error": "In our tests on 74 crystals, 83 quadrupole couplings of various elements lay typically 10% from the measured ones, and within 25% four times in five, though small ones can be far off."}, "notes": ["The gradients are for atoms at rest. Vzz is the tensor's principal value of largest size. A coupling is the size of eQVzz/h, for the isotope's tabulated quadrupole moment Q (Stone, IAEA, INDC(NDS)-0833, 2021). A site's number counts its element's sites in the structure's order.", "The remaining notes are on the crystal's structure and ground state.", "The gap of a halide in r²SCAN+rVV10 is typically 25 to 35% too narrow, by our tests."], "structure": {"cell": {"a": 4.432, "b": 7.441, "c": 15.565}, "sites": [["Cs", "2a", 0, 0, 0], ["Ca", "4j", 0.5, 0, 0.3154], ["Br", "2d", 0.5, 0, 0.5], ["Br", "8l", 0, 0.2594, 0.3427]], "relaxed_in": "r²SCAN+rVV10", "starting_structure": "a calculated one from the Alexandria database"}, "values": {"sites": {"Cs": {"Vzz_1e21_V_per_m2": -5.87, "asymmetry": 0.68, "isotope": "133Cs", "quadrupole_coupling_size_MHz": 0.487, "highest_NQR_line_MHz": 0.099}, "Ca": {"Vzz_1e21_V_per_m2": -0.52, "asymmetry": 0.34, "isotope": "43Ca", "quadrupole_coupling_size_MHz": 0.509, "highest_NQR_line_MHz": 0.108}, "Br1": {"Vzz_1e21_V_per_m2": 13.2, "asymmetry": 0.75, "Vzz_axis": "along c (towards a neighbouring Ca)", "isotope": "79Br", "quadrupole_coupling_size_MHz": 98.2, "highest_NQR_line_MHz": 53.5}, "Br2": {"Vzz_1e21_V_per_m2": -4.72, "asymmetry": 0.42, "Vzz_axis": "at 85° to its shortest bond (to Ca)", "isotope": "79Br", "quadrupole_coupling_size_MHz": 35.3, "highest_NQR_line_MHz": 18.2}}}, "ground_state": {"method": "r²SCAN+rVV10", "program": "dft", "energy_above_hull_meV_per_atom": 24, "magnetic_order": "none"}, "notes_on_the_results": {"notes": ["By Löwdin's projections, Br1's p orbital along the axis of Vzz holds 1.77 electrons, and the two across it 1.87 each on average; Br2's p orbital along the axis of Vzz holds 1.84 electrons, and the two across it 1.82 each on average. These counts move charge from anions to cations, so they compare only between sites with like neighbours, and to about 0.03 electron. In our tests an imbalance of under 0.2 electron followed the gradient poorly."]}, "run_times": {"this_property": ["r²SCAN+rVV10 single point with electric field gradients (8 atoms, 160 k-points): 30 s on 4 vCPUs (Intel Xeon).", "r²SCAN+rVV10 single point (8 atoms, 160 k-points): 29 s on 4 vCPUs (Intel Xeon).", "Together these used 3.9 vCPU-minutes."]}}